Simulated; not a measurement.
{"formula": "CaLaNi6Pt2B2", "space_group": "P6/mmm", "property": "optical response and colour of a metal", "method": {"name": "r²SCAN", "program": "dft", "known_error": "In our tests on 21 metals, its reflectance near 633 nm missed the measured one by 4 percentage points in the median, but by 19 to 28 in copper, TiN and AuAl₂, and in an earlier test by 38 in VN."}, "notes": ["The spectrum is that of independent particles, without local fields or spin–orbit coupling. The free electrons' damping isn't calculated, but taken as 0.1 eV. The transitions between bands are smeared by 0.1 eV, and their lifetimes, which would smooth peaks and dips, are left out.", "A reflectance is a flat surface's at normal incidence, and the colour is that of its mirror reflection in daylight. They and ε are means over polarisations. The film is free-standing and has that mean ε, and the sunlight is AM1.5G. The sphere is far smaller than the wavelength, and a value for a range is a mean over photon energy.", "r²SCAN misplaces the f levels of La, so the transitions from or to them are unreliable.", "The lowest plasmon is taken as the first energy at which ε₁ rises through zero with an ε₂ under 2, or under 5 if that zero is sharp. The strongest peak of energy loss can lie far higher. Over 8 eV ε₁ often grazes zero, so the plasmon can be many eV wide, and another zero could have counted. Its energy hasn't been tested against measurement."], "values": {"unscreened_plasma_energy_of_free_electrons_eV": 3.66, "least_unscreened_plasma_energy_over_polarisations_eV": 3.12, "polarisation_of_plasmon_and_onset": "along c", "lowest_plasmon_eV": 19.98, "interband_onset_eV": null, "reflectance_percent": {"450 nm": 51, "550 nm": 52, "633 nm": 52, "650 nm": 52}, "permittivity_at_633_nm": {"ε1": 2.1, "ε2": 20}, "interband_ε2": {"0.5 eV": 79, "0.75 eV": 47, "1 eV": 36, "1.25 eV": 23, "1.5 eV": 20, "2 eV": 20, "3 eV": 14, "5 eV": 6.7}, "colour_CIELAB": {"L*": 77, "a*": 1, "b*": 1, "C*": 2}, "sunlight_absorbed_by_an_opaque_piece_percent": 43, "daylight_through_a_10_nm_film_percent": 24, "width_of_hyperbolic_range_eV": 0.0, "absorption_of_a_small_sphere_in_water_um2_per_um3": {"400 to 700 nm": 14, "700 to 1350 nm": 6.1}, "mean_interband_ε2_from_800_to_2500_nm": 38}, "structure": {"cell": {"a": 5.138, "c": 7.067}, "sites": [["Ca", "1a", 0, 0, 0], ["La", "1b", 0, 0, 0.5], ["Ni", "6i", 0.5, 0, 0.3042], ["Pt", "2c", "1/3", "2/3", 0], ["B", "2d", "1/3", "2/3", 0.5]], "relaxed_in": "r²SCAN", "starting_structure": "a calculated one from the Open Quantum Materials Database"}, "ground_state": {"method": "r²SCAN", "program": "dft", "energy_above_hull_meV_per_atom": 74, "magnetic_order": "none"}, "notes_on_the_results": {"notes": ["The free electrons' plasma energy is 3.66 eV (3.1 across c and 4.6 along c). The plasmon is given for light polarised along c, where the crystal conducts best. That polarisation's ε₁ first rises through zero at 1.46 eV, but with an ε₂ of 22 that is too damped to count as a plasmon. The lowest zero that is sharp, or has little loss, is the plasmon at 19.98 eV.", "For light polarised along c, the ε₂ of the transitions between bands is already over 1 at 0.3 eV, the lowest energy that is looked at, so no onset is given. A clear window, in which it stays under 1 just above the plasmon, is looked for only where the plasmon lies under 5 eV.", "At 633 nm, by axis, ε is 5.3 + 18i across c and −4.3 + 24i along c. Depending on the polarisation, it reflects 48% across c and 60% along c, a contrast of 12 points.", "The absorption of a small sphere of it in water has no strong, clear peak between 0.5 and 5 eV, but rises to 72 μm² per μm³ by 5 eV. The sphere's plasmon needs ε₁ near −3.5 and a small ε₂.", "From 5.14 eV to 5.92 eV, ε₁ is negative for one polarisation and positive for another, and that is the widest of several such stretches. But to count as hyperbolic it has to be larger in size than ε₂ in both, and no such range is 0.05 eV wide. Within that stretch it comes nearest at 5.52 eV, where ε is 1.2 + 6.3i across c and −4.0 + 6.0i along c."]}, "run_times": {"this_property": ["r²SCAN single point with independent-particle optics (12 atoms, 486 k-points, 195 bands, k·p interpolation between the k-points): 4.2 min on 4 vCPUs (Intel Xeon)."]}}